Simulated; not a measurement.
{"formula": "HfZrCo2", "space_group": "P4/mmm", "property": "plasma frequency and Fermi velocity", "method": {"name": "r²SCAN", "program": "The DFT code and BoltzTraP2 26.3.1", "known_error": "In our tests on 28 metals, its plasma frequencies missed the measured ones by 13% in the median and were mostly too high, most of all in the magnets Fe and FeSn, at 1.7 and 2.6 times the measured."}, "notes": ["BoltzTraP2 interpolated the bands from 294 irreducible k-points. The sums over the Fermi surface are at 300 K, without spin–orbit coupling. The plasma frequency is Drude's, unscreened. All electrons are taken to have one mean free path λ, which isn't calculated. Correlations that make electrons heavier are left out.", "These are the figures of the magnetic order that is given, and can change much with that order.", "The remaining notes are on the crystal's structure and ground state.", "r²SCAN puts the magnetic metals Cr, Fe and Co too low in energy beside many of their compounds, so one that has been made can seem unstable, most of all where that element is among its competing phases.", "r²SCAN can give a metal moments that are too large, or that the real one lacks, and can choose the wrong order."], "values": {"plasma_frequency_eV": 4.77, "rms_fermi_velocity_1e5_m_per_s": 5.62, "resistivity_times_mean_free_path_1e-16_ohm_m2": 12.6, "lowest_plasma_frequency_eV": 4.7, "highest_plasma_frequency_eV": 4.89, "resistivity_times_mean_free_path_along_best_axis_1e-16_ohm_m2": 11.9, "resistivity_times_mean_free_path_along_worst_axis_1e-16_ohm_m2": 12.9, "spin_polarisation_of_current_percent": 51}, "structure": {"cell": {"a": 4.511, "c": 3.188}, "sites": [["Hf", "1a", 0, 0, 0], ["Zr", "1c", 0.5, 0.5, 0], ["Co", "2e", 0, 0.5, 0.5]], "relaxed_in": "r²SCAN", "starting_structure": "a calculated one from the Alexandria database"}, "ground_state": {"method": "r²SCAN", "program": "dft", "energy_above_hull_meV_per_atom": 3, "magnetic_order": "ferromagnetic"}, "notes_on_the_results": {"notes": ["The plasma frequency is 4.70 eV in the ab plane and 4.89 along c, with a root mean square of 4.77.", "The resistivity times λ is 12.9 × 10⁻¹⁶ Ω m² in the ab plane and 11.9 along c, with a harmonic mean of 12.6.", "The mean plasma frequency is 4.15 eV for the majority spin and 2.35 eV for the minority spin, which add in squares. In these sums the two spins have 0.35 and 0.09 states per eV and atom, with root-mean-square velocities of 5.49 and 6.12 × 10⁵ m/s. With one relaxation time, the current's spin polarisation is 51%, in favour of the majority spin."]}, "run_times": {"this_property": ["r²SCAN single point with band energies, 3 runs (4 atoms, 3,456 k-points, spin-polarised): from 10 s (bands at 320 k-points) to 16 s (bands at 294 k-points) on 16 vCPUs, summing to 42 s.", "BoltzTraP2, band interpolation and Boltzmann transport, 2 runs (4 atoms, 10 bands): 8 s (117 irreducible k-points) and 8 s (294 irreducible k-points) on 4 vCPUs (AMD EPYC).", "Together these used 12 vCPU-minutes."]}}